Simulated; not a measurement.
{"formula": "Mg4Cu3Ag", "space_group": "P4/mmm", "property": "orbital make-up of the electronic states", "method": {"name": "r²SCAN, with Löwdin's projections of the states", "program": "our DFT code", "known_error": "In our tests on 61 crystals, our DFT code and VASP agreed within 0.05 eV on a centre and 1 point on a share nine times in ten, but another choice of orbitals often changes a share by 10 to 60% of itself, and typically moves a centre by 0.1 eV, or by 0.3 for an early metal's d and 0.7 for a metal's p."}, "notes": ["Our DFT code projects the states on free atoms' orbitals, made orthogonal by Löwdin's method, and our own script averages over energy, so counts and shares are approximate.", "A shell's centre is the mean energy of the middle 80% of its filled states, over all its element's atoms, and its marks are the means around their 10% and 90% points. Its count includes its share of the bonds, so a formally empty shell has one too.", "Energies are from the Fermi level, and states are counted down to −12 eV. A shell may have gaps between its marks, so its centre is a mean and needn't be a level. Weight in a distant band can pull a mark far out, and the centre too.", "Densities of states are of both spins, and are converged to about 5%, except beside narrow peaks and in dips. Those at the Fermi level are averaged over about 0.1 eV, so beside a steep edge they take in its tail."], "caution": "Some of these results are doubtful; see the notes after them.", "values": {"filled_shells": {"Cu 3d": {"electrons_per_atom": 9.9, "centre_eV": -3.12, "lower_mark_eV": -3.7, "upper_mark_eV": -2.6}, "Ag 4d": {"electrons_per_atom": 9.9, "centre_eV": -5.62, "lower_mark_eV": -5.9, "upper_mark_eV": -4.7}}, "states_at_the_fermi_level_per_eV_per_atom": 0.29, "mean_states_per_eV_per_atom_in_ranges_from_the_fermi_level": {"−1.5 to 0 eV": 0.32, "−0.3 to 0 eV": 0.3, "0 to 0.3 eV": 0.27, "0 to 1.5 eV": 0.25}, "shares_at_the_fermi_level_percent": {"Cu 3d": 7, "Ag 4d": 1, "the rest": 92}, "states_at_the_fermi_level_per_eV_per_atom_of_its_element": {"Cu 3d": 0.054, "Ag 4d": 0.027}}, "structure": {"cell": {"a": 4.439, "c": 6.463}, "sites": [["Mg", "4i", 0, 0.5, 0.2407], ["Cu", "1a", 0, 0, 0], ["Cu", "1b", 0, 0, 0.5], ["Cu", "1c", 0.5, 0.5, 0], ["Ag", "1d", 0.5, 0.5, 0.5]], "relaxed_in": "r²SCAN", "starting_structure": "a calculated one from the Alexandria database"}, "ground_state": {"method": "r²SCAN", "program": "our DFT code", "energy_above_hull_meV_per_atom": 49, "magnetic_order": "none"}, "notes_on_the_results": {"notes": ["Within 1.5 eV of the Fermi level the density of states, per eV and atom and averaged over about 0.1 eV, is highest (0.35) at −1.05 eV. Within 1.5 eV of the Fermi level it is lowest (0.24) at +1.25 eV.", "The rest of the states lies in shells that aren't named, such as most elements' outer s, or in no orbital, as between the atoms. At the Fermi level it is so large that the named shells are a poor description. Most metals' empty p shells aren't projected on, so their neighbours' counts and shares take in part of that weight."]}, "run_times": {"this_property": ["Our DFT code, r²SCAN single point with density of states (8 atoms, 384 k-points, 2,250-point k-mesh for the density of states): 25 s on 16 vCPUs (Intel Xeon)."]}}